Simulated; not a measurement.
{"formula": "NbS2", "space_group": "P6_3/mmc", "property": "altermagnetism and spin splitting", "method": {"name": "r²SCAN+rVV10", "program": "dft", "known_error": "Its classing of a given order agreed with a second analysis for all 137 antiferromagnets in our tests, so it is as sure as the calculated order and structure."}, "notes": ["The remaining notes are on the crystal's structure and ground state.", "A crystal with this formula and space group has been made, but this one began from another, predicted structure, and needn't have the same arrangement of atoms.", "r²SCAN+rVV10 can give a metal moments that are too large, or that the real one lacks, and can choose the wrong order."], "caution": "The crystal's structure or ground state is in some doubt; see the notes after the results.", "values": {"is_altermagnet": false, "largest_spin_moment_within_a_sphere_μB": 0.37}, "structure": {"cell": {"a": 3.358, "c": 23.802}, "sites": [["Nb", "2a", 0, 0, 0], ["Nb", "2b", 0, 0, 0.25], ["S", "4f", "1/3", "2/3", 0.0644], ["S", "4f", "1/3", "2/3", 0.6849]], "relaxed_in": "r²SCAN+rVV10", "starting_structure": "a guess, made by putting other elements into a known structure and scaling its cell"}, "ground_state": {"method": "r²SCAN+rVV10", "program": "dft", "energy_above_hull_meV_per_atom": 17, "magnetic_order": "antiferromagnetic"}, "notes_on_the_results": {"notes": ["In the calculated order, spins are parallel out to 3.36 Å, and opposed in all of the Nb2–Nb2 pairs at 5.82 Å and in 2/3 at 6.72 Å. That leaves out the Nb atoms with smaller moments. An element's sites are numbered as they come in the structure. The real crystal's pattern can be another.", "It isn't an altermagnet, since a translation takes one spin's atoms to the other's, which makes the two spins' bands the same at every k-point. None of the orders that were searched is one.", "The remaining notes are on the crystal's structure and ground state.", "The crystal lies 17 meV per atom above another structure of this formula, one from the Materials Project in space group P6_3/mmc too but with its atoms arranged differently.", "In its magnetic order, a distortion shifts atoms by up to 0.01 Å, which is averaged out in the structure that is given."]}}